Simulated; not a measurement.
{"formula": "C6N4S2Cl2", "space_group": "P2_1/c", "property": "spin–orbit splittings at the band edges", "method": {"name": "r²SCAN with spin–orbit coupling", "program": "dft", "known_error": "In our tests on 11 semiconductors with no atom heavier than tellurium, r²SCAN's split-off energies were typically 5% under the measured ones (in Carrier and Wei, arXiv:cond-mat/0403409), while its gaps are usually too narrow, and its spin splittings have had only one test against measurement (Sakano et al., arXiv:1205.3005)."}, "notes": ["The bands, and so the gap, were made self-consistent with spin–orbit coupling, with no atom moved.", "The crystal has an inversion, which with time reversal keeps every level twofold, so no band's spins are split.", "Coordinates of k are in the reciprocal axes of the conventional cell."], "caution": "The crystal's structure or ground state is in some doubt; see the notes after the results.", "structure": {"cell": {"a": 3.734, "b": 7.428, "c": 15.547, "beta": 103.65}, "sites": [["C", "4e", 0.0341, 0.0968, 0.0786], ["C", "4e", 0.1683, 0.6678, 0.5065], ["C", "4e", 0.2034, 0.5722, 0.5855], ["N", "4e", 0.0335, 0.2118, 0.1458], ["N", "4e", 0.3125, 0.668, 0.9991], ["S", "4e", 0.1957, 0.6143, 0.8962], ["Cl", "4e", 0.4428, 0.6586, 0.6838]], "relaxed_in": "r²SCAN+rVV10", "starting_structure": "a measured one from the Crystallography Open Database"}, "values": {"r²SCAN_gap_without_the_coupling_eV": 1.15, "r²SCAN_gap_with_the_coupling_eV": 1.15, "valence_top_at": "Γ", "conduction_bottom_at": "zone-boundary point k = (0.5, 0, 0)", "valence_spin_splitting_meV": 0, "valence_spin_splitting_coefficient_α_eV_Å": 0, "conduction_spin_splitting_meV": 0, "conduction_spin_splitting_coefficient_α_eV_Å": 0}, "ground_state": {"method": "r²SCAN+rVV10", "program": "dft", "energy_above_hull_meV_per_atom": 260, "magnetic_order": "none"}, "notes_on_the_results": {"notes": ["Without the coupling, neither edge is a threefold level that lies clear of the other bands, so no split-off energy is given.", "The remaining notes are on the crystal's structure and ground state.", "In our tests on crystals of molecules, so narrow a gap in r²SCAN+rVV10 was typically 25 to 40% narrower than HSE06's, which may itself be too narrow."]}, "run_times": {"this_property": ["r²SCAN single point (28 atoms, 24 k-points): 10 s on 4 vCPUs (AMD EPYC).", "r²SCAN single point (28 atoms, 96 k-points): 9 s on 16 vCPUs (AMD EPYC).", "r²SCAN single point with band energies, 3 runs (28 atoms, 24 k-points): from 5 s (bands at 11 k-points) to 14 s (bands at 80 k-points) on 16 vCPUs (AMD EPYC), summing to 25 s.", "r²SCAN+SOC single point with band energies (28 atoms, 24 k-points, with a search for the band edges over many further k-points): 18 s on 16 vCPUs (AMD EPYC).", "Together these used 15 vCPU-minutes."]}}